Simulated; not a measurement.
{"formula": "ErCl3", "space_group": "C2/m", "property": "large polarons", "method": {"name": "r²SCAN+rVV10, by Fröhlich's model and Feynman's solution of it, from the band masses, the Born charges and the vibrations at Γ, with the response to a field in r²SCAN", "program": "our DFT code", "known_error": "In our tests on six simple semiconductors and halides, the electrons' coupling lay within 20% of the value that follows from measurements in five (listed by Devreese, arXiv:cond-mat/0004497) and was half of it in CuCl (whose measured phonon we took from memory), and holes, edges of d or f bands and compounds of Pb, Bi or Po weren't tested; none of those tests used our PAW files with 4f in the core."}, "notes": ["With 4f held in the core, the band edges are those of the other electrons, and the real crystal may have a 4f level between them.", "Masses are in electron masses, at the polar phonons' energy from each band edge, and α is the Fröhlich coupling. The model leaves out short-range forces, which can trap a carrier whatever its α.", "Here k is in the reciprocal vectors of the cell that is given.", "The remaining notes are on the crystal's structure and ground state.", "A real form can lie above another if it is made at high pressure or temperature. DFT can also misrank two forms, as r²SCAN puts rutile above anatase, and hcp Co above bcc.", "Er is calculated as trivalent, with its 4f electrons held in the core, so their moment and levels are left out. Its PAW file is pslibrary's, regenerated with an added f projector that was set by agreement with VASP.", "The gap in r²SCAN+rVV10 is usually too narrow, but the 4f levels that are left out, above all Pr's and Tb's, can really lie inside a wide gap, and make the real one narrower still."], "caution": "Some of these results are doubtful; see the notes after them.", "structure": {"cell": {"a": 6.743, "b": 11.64, "c": 6.32, "beta": 110.66}, "sites": [["Er", "4g", 0, 0.1663, 0], ["Cl", "4i", 0.2205, 0, 0.2508], ["Cl", "8j", 0.2414, 0.1779, 0.7561]], "relaxed_in": "r²SCAN+rVV10", "starting_structure": "a measured one from the Crystallography Open Database"}, "values": {"electron_frohlich_coupling": null, "electron_polaron_binding_meV": null, "electron_polaron_mass_m_e": null, "hole_frohlich_coupling": 5.72, "hole_polaron_binding_meV": null, "hole_polaron_mass_m_e": null, "mean_longitudinal_polar_phonon_meV": 29}, "ground_state": {"method": "r²SCAN+rVV10", "program": "our DFT code", "energy_above_hull_meV_per_atom": 12, "magnetic_order_without_4f_moments": "none"}, "notes_on_the_results": {"notes": ["ε∞ is 2.85 and ε₀ is 5.38, and 1/ε∞ − 1/ε₀, as a mean over directions, is 0.161. The longitudinal polar modes that screen most lie between 14 and 35 meV.", "Electrons, at the zone-boundary point k = (0, 1, 0): the conductivity mass is 1.1, and α uses ⟨√m⟩² = 1.2. Summed over the polar modes, α is 3.83, and with a mean phonon of 29 meV the length √(ħ/2mω) is 10.7 Å. The polaron is bound by 116 meV, and its mass is 2.9. By direction and band, the masses run from about 0.74 to 2.6 or more, so one mass stands for them only roughly. None of these numbers for the electrons counts as a value, since in r²SCAN+rVV10 another valley at a point near k = (0.5, 0.5, −0.5), or a flat stretch of the band, lies within 0.05 eV of their edge, and the model leaves that out.", "Holes, at Γ: the conductivity mass is 1.6, and α uses ⟨√m⟩² = 2.4. Summed over the polar modes, α is 5.72, and with a mean phonon of 29 meV the length √(ħ/2mω) is 7.3 Å. The polaron is bound by 186 meV, and its mass is 100. With the band's anisotropy, the coupling is taken to add to the polaron's mass as α = 8.97 would in a round band. By direction and band, the masses run from about 0.55 to 6.9 or more, so one mass stands for them only roughly. The polaron's binding and mass count as no value, since so strongly coupled a carrier may well trap itself and hop, which a large polaron's model doesn't describe.", "The remaining notes are on the crystal's structure and ground state.", "The crystal lies 12 meV per atom above another structure of this formula, one built by analogy with a form of DyCl₃, in space group Cmcm."]}, "run_times": {"this_property": ["Our DFT code, r²SCAN+rVV10 finite-difference Γ-point phonons with their ground state (8 atoms, 36 k-points): 3.6 min on 16 vCPUs (AMD EPYC).", "Our DFT code, r²SCAN DFPT permittivity and Born charges with their ground state (8 atoms, 36 k-points, 48-point k-mesh for the field's response in a reduced basis, 192-point k-mesh for the sum of the electric susceptibility): 60 s on 16 vCPUs (AMD EPYC).", "Our DFT code, r²SCAN+rVV10 single point with band energies, 2 runs (8 atoms, 36 k-points, bands at 105 k-points): 8 to 21 s each on 16 vCPUs (AMD EPYC).", "Our DFT code, r²SCAN+rVV10 single point with band energies, 3 runs (8 atoms, 36 k-points): from 8 s (bands at 35 k-points) to 9 s (bands at 42 k-points) on 4 vCPUs (AMD EPYC), summing to 26 s.", "Together these used 83 vCPU-minutes."]}}